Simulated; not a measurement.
{"formula": "Y8As4PS3", "space_group": "R-3m", "property": "orbital make-up of the electronic states", "method": {"name": "r²SCAN, with Löwdin's projections of the states", "program": "our DFT code", "known_error": "In our tests on 61 crystals, our DFT code and VASP agreed within 0.05 eV on a centre and 1 point on a share nine times in ten, but another choice of orbitals often changes a share by 10 to 60% of itself, and typically moves a centre by 0.1 eV, or by 0.3 for an early metal's d and 0.7 for a metal's p."}, "notes": ["Our DFT code projects the states on free atoms' orbitals, made orthogonal by Löwdin's method, and our own script averages over energy, so counts and shares are approximate.", "A shell's centre is the mean energy of the middle 80% of its filled states, over all its element's atoms, and its marks are the means around their 10% and 90% points. Its count includes its share of the bonds, so a formally empty shell has one too.", "Energies are from the Fermi level, and states are counted down to −17 eV. A shell may have gaps between its marks, so its centre is a mean and needn't be a level. Weight in a distant band can pull a mark far out, and the centre too.", "Densities of states are of both spins, and are converged to about 5%, except beside narrow peaks and in dips. Those at the Fermi level are averaged over about 0.1 eV, so beside a steep edge they take in its tail.", "The rest of the states lies in shells that aren't named, such as most elements' outer s, or in no orbital, as between the atoms. Most metals' empty p shells aren't projected on, so their neighbours' counts and shares take in part of that weight.", "The d shell of Y is wide enough to take in part of the neighbours' states, so its weight in the filled states and at the Fermi level can be too high."], "values": {"filled_shells": {"Y 4d": {"electrons_per_atom": 2.0, "centre_eV": null, "lower_mark_eV": null, "upper_mark_eV": -0.8}, "As 4s": {"electrons_per_atom": 1.5, "centre_eV": -11.32, "lower_mark_eV": -11.7, "upper_mark_eV": -10.8}, "As 4p": {"electrons_per_atom": 4.0, "centre_eV": -3.18, "lower_mark_eV": -4.5, "upper_mark_eV": -2.2}, "P 3p": {"electrons_per_atom": 4.0, "centre_eV": -3.32, "lower_mark_eV": -4.5, "upper_mark_eV": -2.2}, "S 3p": {"electrons_per_atom": 4.7, "centre_eV": -5.19, "lower_mark_eV": -5.9, "upper_mark_eV": -3.8}}, "states_at_the_fermi_level_per_eV_per_atom": 0.28, "mean_states_per_eV_per_atom_in_ranges_from_the_fermi_level": {"−1.5 to 0 eV": 0.13, "−0.3 to 0 eV": 0.24, "0 to 0.3 eV": 0.31, "0 to 1.5 eV": 0.45}, "shares_at_the_fermi_level_percent": {"Y 4d": 81, "As 4p": 7, "S 3p": 4, "P 3p": 2, "the rest": 6}, "states_at_the_fermi_level_per_eV_per_atom_of_its_element": {"Y 4d": 0.46, "As 4s": 0.003, "As 4p": 0.083, "P 3p": 0.073, "S 3p": 0.061}}, "structure": {"cell": {"a": 8.068, "c": 19.699}, "sites": [["Y", "6c", 0, 0, 0.2504], ["Y", "18h", 0.1649, 0.8351, 0.5826], ["As", "3a", 0, 0, 0], ["As", "9e", 0.5, 0, 0], ["P", "3b", 0, 0, 0.5], ["S", "9d", 0.5, 0, 0.5]], "relaxed_in": "r²SCAN", "starting_structure": "a calculated one from the Alexandria database"}, "ground_state": {"method": "r²SCAN", "program": "our DFT code", "energy_above_hull_meV_per_atom": 8, "magnetic_order": "none"}, "notes_on_the_results": {"notes": ["Part of Y 4d lies far down, among the s bands, which pull its lower mark down to −10.0 eV, and can pull its centre too, which comes out at −3.85 eV, so neither is given as a value.", "Within 1.5 eV of the Fermi level the density of states, per eV and atom and averaged over about 0.1 eV, is highest (0.70) at the upper end of that range. Within 1.5 eV of the Fermi level it is lowest (0.020) at −1.40 eV."]}, "run_times": {"this_property": ["Our DFT code, r²SCAN single point with density of states (16 atoms, 6×6×6 k-mesh, 10×10×10 k-mesh for the density of states): 40 s on 16 vCPUs (AMD EPYC)."]}}